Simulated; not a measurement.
{"formula": "Hg2ZnS3", "space_group": "Cmc2_1", "property": "surface energy and band edges", "of": {"face": "(1 1 0)", "terminations": ["HgZnS, with S at 0.14 Å beneath it as cut", "HgS, with HgS at 0.19 Å beneath it as cut"]}, "method": {"name": "r²SCAN on a slab, with HSE06 for the band edges that are marked so", "program": "dft", "known_error": "In our tests on ten faces, ionisation energies were on average 0.4 eV off in HSE06 and 0.8 in r²SCAN, and up to 1.1 and 1.7 too low (MgO), and seven faces' affinities 0.3 and 0.4 eV off on average, and up to 0.9 and 1.2; the surface energy is untested."}, "notes": ["The cut breaks 6.4 Hg–S (2.56 Å) and 2.1 Zn–S (2.33 Å) bonds per nm², for the two new faces together.", "The slab's two sides differ, so its energy and stress are their means, and any pair of numbers is in the order of the terminations.", "The slab is bare and stoichiometric. A learned potential (PET-OMat) chose its cut and starting positions, from which r²SCAN relaxed it, with its middle held. A reconstruction may have been missed.", "The values leave out spin–orbit coupling."], "caution": "The crystal's structure or ground state is in some doubt; see the notes after the results.", "structure": {"cell": {"a": 12.163, "b": 7.035, "c": 6.626}, "sites": [["Hg", "8b", 0.1621, 0.1712, 0], ["Zn", "4a", 0, 0.3397, 0.4985], ["S", "4a", 0, 0.3579, 0.8524], ["S", "8b", 0.1558, 0.1774, 0.3876]], "relaxed_in": "r²SCAN", "starting_structure": "a calculated one from the Alexandria database", "slab": {"atoms": 36, "thickness_A": 18.3, "surface_cell": {"a": 6.63, "b": 7.03, "gamma": 90.0}}}, "values": {"mean_surface_energy_J_per_m2": 0.28, "ionisation_energy_eV": [5.85, 5.71], "electron_affinity_eV": [5.21, 5.07], "ionisation_energy_hse06_eV": [6.23, 6.09], "electron_affinity_hse06_eV": [4.97, 4.83], "mean_tensile_surface_stress_averaged_over_directions_N_per_m": 0.1, "outer_atoms_move_out_from_slab_middle_A": [{"S": 0.12, "Hg": -0.37, "Zn": -0.55}, {"Hg": -0.42, "S": 0.09}]}, "ground_state": {"method": "r²SCAN", "program": "dft", "energy_above_hull_meV_per_atom": 27, "magnetic_order": "none"}, "notes_on_the_results": {"notes": ["Another cut of this face gives 0.32 J/m².", "The remaining notes are on the crystal's structure and ground state.", "Without spin–orbit coupling, a narrow gap in r²SCAN of a compound of Sb, Te, Hg or Tl can be too wide as well as too narrow."]}, "run_times": {"this_property": ["The learned potential PET-OMat, first guess at the structure, which DFT may not use (12 atoms): 11 s on 4 vCPUs (AMD EPYC).", "The learned potential PET-OMat, screening and relaxations of candidate slabs, 3 runs (at most 128 atoms): from 41 s (1 face) to 3.9 min (12 faces) on 16 vCPUs (Intel Xeon), summing to 5.4 min.", "r²SCAN relaxation in a fixed cell, 8 runs (cell with vacuum): from 32 s (24 atoms, 16 k-points, 4 steps) to 82 s (60 atoms, 8 k-points, 6 steps) on 16 vCPUs (AMD EPYC), summing to 6.6 min.", "r²SCAN single point, 8 runs: from 26 s (12 atoms, 120 k-points) to 57 s (36 atoms, 6 k-points, cell with vacuum) on 4 vCPUs (AMD EPYC), summing to 5.2 min.", "r²SCAN single point, 8 runs (cell with vacuum): from 20 s (24 atoms, 20 k-points) to 57 s (60 atoms, 15 k-points) on 16 vCPUs (AMD EPYC), summing to 4.7 min.", "r²SCAN single point with band energies, 4 runs (cell with vacuum): from 45 s (36 atoms, 20 k-points, bands at 16 k-points) to 2.0 min (60 atoms, 15 k-points, bands at 14 k-points) on 16 vCPUs (AMD EPYC), summing to 5.0 min.", "r²SCAN single point with band energies (12 atoms, 64 k-points, bands at 1 k-point): 14 s on 4 vCPUs (AMD EPYC).", "HSE06 single point (12 atoms, 64 k-points): 37 s on 16 vCPUs (AMD EPYC).", "HSE06 single point, 4 runs (cell with vacuum): from 5.8 min (24 atoms, 9 k-points) to 14 min (36 atoms, 6 k-points) on 16 vCPUs (AMD EPYC), summing to 36 min.", "Together these used 16 vCPU-hours.", "These runs were for 4 cuts of its faces together."]}}